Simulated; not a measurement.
{"formula": "Ti2Rh2Cu2InAl", "space_group": "P-4m2", "property": "plasma frequency and Fermi velocity", "method": {"name": "r²SCAN", "program": "The DFT code and BoltzTraP2 26.3.1", "known_error": "In our tests on 28 metals, its plasma frequencies missed the measured ones by 13% in the median and were mostly too high, most of all in the magnets Fe and FeSn, at 1.7 and 2.6 times the measured."}, "notes": ["BoltzTraP2 interpolated the bands from 168 irreducible k-points. The sums over the Fermi surface are at 300 K, without spin–orbit coupling. The plasma frequency is Drude's, unscreened. All electrons are taken to have one mean free path λ, which isn't calculated. Correlations that make electrons heavier are left out."], "values": {"plasma_frequency_eV": 3.43, "rms_fermi_velocity_1e5_m_per_s": 2.98, "resistivity_times_mean_free_path_1e-16_ohm_m2": 12.8, "lowest_plasma_frequency_eV": 3.36, "highest_plasma_frequency_eV": 3.55, "resistivity_times_mean_free_path_along_best_axis_1e-16_ohm_m2": 12.8, "resistivity_times_mean_free_path_along_worst_axis_1e-16_ohm_m2": 12.9}, "structure": {"cell": {"a": 4.292, "c": 6.331}, "sites": [["Ti", "1a", 0, 0, 0], ["Ti", "1c", 0.5, 0.5, 0.5], ["Rh", "2g", 0, 0.5, 0.2709], ["Cu", "2g", 0, 0.5, 0.7327], ["In", "1b", 0.5, 0.5, 0], ["Al", "1d", 0, 0, 0.5]], "relaxed_in": "r²SCAN", "starting_structure": "a calculated one from the Open Quantum Materials Database"}, "ground_state": {"method": "r²SCAN", "program": "dft", "energy_above_hull_meV_per_atom": 66, "magnetic_order": "none"}, "notes_on_the_results": {"notes": ["The plasma frequency is 3.36 eV in the ab plane and 3.55 along c, with a root mean square of 3.43. On their own k-mesh, these sums have 0.74 states per eV and atom at the Fermi level.", "The resistivity times λ is 12.8 × 10⁻¹⁶ Ω m² in the ab plane and 12.9 along c, with a harmonic mean of 12.8."]}, "run_times": {"this_property": ["r²SCAN single point with band energies, 2 runs (8 atoms, 392 k-points): 14 s (bands at 75 k-points) and 22 s (bands at 168 k-points) on 4 vCPUs (AMD EPYC).", "r²SCAN single point with band energies (8 atoms, 392 k-points, bands at 320 k-points): 15 s on 16 vCPUs (AMD EPYC).", "BoltzTraP2, band interpolation and Boltzmann transport, 2 runs (8 atoms, 6 bands): 3 s (75 irreducible k-points) and 3 s (168 irreducible k-points) on 4 vCPUs (AMD EPYC).", "Together these used 6.8 vCPU-minutes."]}}